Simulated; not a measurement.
{"formula": "Ca4ScTe5", "space_group": "I4/mmm", "property": "optical response and colour of a metal", "method": {"name": "r²SCAN+rVV10", "program": "dft", "known_error": "In our tests on 21 metals, its reflectance near 633 nm missed the measured one by 4 percentage points in the median, but by 19 to 28 in copper, TiN and AuAl₂, and in an earlier test by 38 in VN."}, "notes": ["The spectrum is that of independent particles, without local fields or spin–orbit coupling. The free electrons' damping isn't calculated, but taken as 0.1 eV. The transitions between bands are smeared by 0.1 eV, and their lifetimes, which would smooth peaks and dips, are left out.", "A reflectance is a flat surface's at normal incidence, and the colour is that of its mirror reflection in daylight. They and ε are means over polarisations. The film is free-standing and has that mean ε, and the sunlight is AM1.5G. The sphere is far smaller than the wavelength, and a value for a range is a mean over photon energy.", "The lowest plasmon is taken as the first energy at which ε₁ rises through zero with an ε₂ under 2, or under 5 if that zero is sharp. The strongest peak of energy loss can lie far higher. Over 8 eV ε₁ often grazes zero, so the plasmon can be many eV wide, and another zero could have counted. Its energy hasn't been tested against measurement."], "values": {"unscreened_plasma_energy_of_free_electrons_eV": 1.95, "least_unscreened_plasma_energy_over_polarisations_eV": 0.72, "polarisation_of_plasmon_and_onset": "across c", "lowest_plasmon_eV": 14.43, "interband_onset_eV": 0.61, "reflectance_percent": {"450 nm": 28, "550 nm": 22, "633 nm": 19, "650 nm": 18}, "permittivity_at_633_nm": {"ε1": 6.4, "ε2": 0.54}, "interband_ε2": {"0.5 eV": 1.1, "0.75 eV": 11, "1 eV": 3.1, "1.25 eV": 1.3, "1.5 eV": 0.18, "2 eV": 0.55, "3 eV": 4.3, "5 eV": 7.6}, "colour_CIELAB": {"L*": 54, "a*": -2, "b*": -10, "C*": 10}, "sunlight_absorbed_by_an_opaque_piece_percent": 77, "daylight_through_a_10_nm_film_percent": 84, "width_of_hyperbolic_range_eV": 0.33, "absorption_of_a_small_sphere_in_water_um2_per_um3": {"400 to 700 nm": 3.0, "700 to 1350 nm": 4.9}, "mean_interband_ε2_from_800_to_2500_nm": 3.9}, "structure": {"cell": {"a": 4.408, "c": 31.217}, "sites": [["Ca", "4e", 0, 0, 0.1984], ["Ca", "4e", 0, 0, 0.4014], ["Sc", "2a", 0, 0, 0], ["Te", "2b", 0, 0, 0.5], ["Te", "4e", 0, 0, 0.0955], ["Te", "4e", 0, 0, 0.3005]], "relaxed_in": "r²SCAN+rVV10", "starting_structure": "a calculated one from the Alexandria database"}, "ground_state": {"method": "r²SCAN+rVV10", "program": "dft", "energy_above_hull_meV_per_atom": 50, "magnetic_order": "none"}, "notes_on_the_results": {"notes": ["The free electrons' plasma energy is 1.95 eV (2.3 across c and 0.7 along c). The plasmon is given for light polarised across c, where the crystal conducts best. That polarisation's ε₁ first rises through zero at 0.87 eV, but with an ε₂ of 2.1 that is too damped to count as a plasmon. With such a loss a zero counts only if its width is under a fifth of its energy, and this one's width is 0.29 eV, which depends on the assumed damping. The lowest zero that is sharp, or has little loss, is the plasmon at 14.43 eV.", "Up to 8 eV, the mean ε₂ of the transitions between bands has local peaks of 12 at 0.7 eV, 0.49 at 2.0 eV, 8.9 at 4.0 eV and 9.4 at 5.4 eV. For light polarised across c, the ε₂ of the transitions between bands first reaches 1 at 0.61 eV. A clear window, in which it stays under 1 just above the plasmon, is looked for only where the plasmon lies under 5 eV.", "Between 0.5 and 5 eV, a small sphere of it in water absorbs with its most prominent peak at 0.71 eV, where its cross-section for each volume is 18 μm² per μm³ and ε is −3.0 + 2.8i for the polarisation that absorbs most. By 5 eV that cross-section has risen further, to 30. The sphere's plasmon needs ε₁ near −3.5 and a small ε₂.", "From 0.3 eV, the lowest energy that is looked at, to 0.63 eV the crystal is hyperbolic: ε₁ is negative for one polarisation and positive for another, and in both larger in size than ε₂. The loss matters least at 0.43 eV, where ε is −20 + 6.6i across c and 19 + 0.89i along c. Its upper end is set by the positive ε₁, and just beyond it ε is 27 + 29i along c."]}, "run_times": {"this_property": ["r²SCAN+rVV10 single point with independent-particle optics (10 atoms, 200 k-points, 174 bands, k·p interpolation between the k-points): 2.8 min on 4 vCPUs (Intel Xeon)."]}}